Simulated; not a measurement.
{"formula": "Ba6ZnIn5", "space_group": "Cmmm", "property": "optical response and colour of a metal", "method": {"name": "r²SCAN", "program": "dft", "known_error": "In our tests on 21 metals, its reflectance near 633 nm missed the measured one by 4 percentage points in the median, but by 19 to 28 in copper, TiN and AuAl₂, and in an earlier test by 38 in VN."}, "notes": ["The spectrum is that of independent particles, without local fields or spin–orbit coupling. The free electrons' damping isn't calculated, but taken as 0.1 eV. The transitions between bands are smeared by 0.1 eV, and their lifetimes, which would smooth peaks and dips, are left out.", "A reflectance is a flat surface's at normal incidence, and the colour is that of its mirror reflection in daylight. They and ε are means over polarisations. The film is free-standing and has that mean ε, and the sunlight is AM1.5G. The sphere is far smaller than the wavelength, and a value for a range is a mean over photon energy.", "The lowest plasmon is taken as the first energy at which ε₁ rises through zero with an ε₂ under 2, or under 5 if that zero is sharp. The strongest peak of energy loss can lie far higher. Over 8 eV ε₁ often grazes zero, so the plasmon can be many eV wide, and another zero could have counted. Its energy hasn't been tested against measurement."], "values": {"unscreened_plasma_energy_of_free_electrons_eV": 3.5, "least_unscreened_plasma_energy_over_polarisations_eV": 3.35, "polarisation_of_plasmon_and_onset": "none, as they are those of the mean ε", "lowest_plasmon_eV": 9.43, "interband_onset_eV": null, "reflectance_percent": {"450 nm": 63, "550 nm": 67, "633 nm": 65, "650 nm": 64}, "permittivity_at_633_nm": {"ε1": -10, "ε2": 17}, "interband_ε2": {"0.5 eV": 44, "0.75 eV": 27, "1 eV": 23, "1.25 eV": 18, "1.5 eV": 21, "2 eV": 16, "3 eV": 3.6, "5 eV": 3.4}, "plasmonic_quality_−ε1/ε2_at_633_nm": 0.59, "colour_CIELAB": {"L*": 85, "a*": -2, "b*": 4, "C*": 4}, "sunlight_absorbed_by_an_opaque_piece_percent": 37, "daylight_through_a_10_nm_film_percent": 34, "width_of_hyperbolic_range_eV": 0.0, "absorption_of_a_small_sphere_in_water_um2_per_um3": {"400 to 700 nm": 36, "700 to 1350 nm": 6.8}, "mean_interband_ε2_from_800_to_2500_nm": 25}, "structure": {"cell": {"a": 5.979, "b": 17.969, "c": 8.511}, "sites": [["Ba", "4k", 0, 0, 0.2444], ["Ba", "8n", 0, 0.3364, 0.2487], ["Zn", "2b", 0.5, 0, 0], ["In", "2c", 0.5, 0, 0.5], ["In", "4i", 0, 0.1723, 0], ["In", "4j", 0, 0.1676, 0.5]], "relaxed_in": "r²SCAN", "starting_structure": "a calculated one from the Alexandria database"}, "ground_state": {"method": "r²SCAN", "program": "dft", "energy_above_hull_meV_per_atom": 59, "magnetic_order": "none"}, "notes_on_the_results": {"notes": ["The free electrons' plasma energy is 3.50 eV (3.6 along a, 3.5 along b and 3.3 along c). The mean ε₁ first rises through zero at 4.03 eV, but with an ε₂ of 4.5 that is too damped to count as a plasmon. With such a loss a zero counts only if its width is under a fifth of its energy, and this one's width is more than that energy. The lowest zero that is sharp, or has little loss, is the plasmon at 9.43 eV.", "Up to 8 eV, the mean ε₂ of the transitions between bands has local peaks of 5.2 at 3.5 eV and 5.9 at 4.3 eV. It is already over 1 at 0.3 eV, the lowest energy that is looked at, so no onset is given. A clear window, in which it stays under 1 just above the plasmon, is looked for only where the plasmon lies under 5 eV.", "Between 0.5 and 5 eV, a small sphere of it in water absorbs with its most prominent peak at 3.02 eV, where its cross-section for each volume is 88 μm² per μm³ and ε is −3.3 + 3.6i for the polarisation that absorbs most. By 5 eV that cross-section has risen further, to 123. The sphere's plasmon needs ε₁ near −3.5 and a small ε₂.", "From 3.99 eV to 4.20 eV, ε₁ is negative for one polarisation and positive for another. But to count as hyperbolic it has to be larger in size than ε₂ in both, and no such range is 0.05 eV wide. Within that stretch it comes nearest at 4.13 eV, where ε is −0.04 + 4.8i along a, −0.26 + 5.3i along b and 0.27 + 5.0i along c."]}, "run_times": {"this_property": ["r²SCAN single point with independent-particle optics (12 atoms, 144 k-points, 220 bands, k·p interpolation between the k-points): 3.3 min on 4 vCPUs (AMD EPYC)."]}}